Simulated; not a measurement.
{"formula": "B2CS", "space_group": "I-42d", "property": "point defect", "of": {"defect": "N on C's site"}, "method": {"name": "r²SCAN supercell at one k-point, searched from several starting structures in PBEsol, corrected for its size, and set against HSE06's band edges", "program": "VASP 6.6.1, with our DFT code for the band edges and the permittivity, and pydefect 0.10.1 for the correction"}, "notes": ["Charges from +1 to −1 were calculated, in a supercell of 96 atoms whose images lie 9.7 Å apart. There, at one mean-value k-point, away from Γ, VASP relaxed eight defect structures with PBEsol, and then, with r²SCAN, the best at each charge that the defect held. A relaxation stops, often at its first step in the second functional, once it is predicted to gain under 4 meV more in the first or 8 meV in the second, and that gain is counted. One that runs out of steps may have up to 50 meV left. The size correction (after Kumagai and Oba) uses a static permittivity of 8.2 to 9.3 by axis.", "Only the nearest neighbours are listed, so longer bonds may be left out.", "The remaining notes are on the crystal's structure and ground state.", "The gap in r²SCAN is typically 20 to 30% too narrow, by our tests."], "caution": "Some of these results are doubtful; see the notes after them.", "values": {"host_band_gap_eV": 2.22, "stable_charges": [1, 0], "transition_levels": [{"charges": "+1/0", "above_valence_band_eV": 2.15, "below_conduction_band_eV": 0.07, "kind": "shallow donor"}], "formation_energy_with_fermi_level_at_valence_band_top_eV": {"+1": 0.71, "0": 2.86, "-1": 5.74}, "formation_energy_with_fermi_level_in_mid_gap_eV": 1.82, "growth_for_these_energies": {"favours_the_defect": "most", "chemical_potentials_from_elements_at_0_K_eV": {"N": -2.51, "C": 0.0}, "in_equilibrium_with": ["the phases into which the crystal would decompose, in its place", "elemental C", "solid BS from our own calculations", "solid B₆S from our own calculations", "solid BN from the Materials Project"]}}, "structure": {"cell": {"a": 4.149, "c": 8.201}, "sites": [["B", "8d", 0.1853, 0.25, 0.125], ["C", "4a", 0, 0, 0], ["S", "4b", 0, 0, 0.5]], "relaxed_in": "r²SCAN", "starting_structure": "a calculated one from the Alexandria database"}, "ground_state": {"method": "r²SCAN", "program": "our DFT code", "energy_above_hull_meV_per_atom": 75, "magnetic_order": "none"}, "notes_on_the_results": {"notes": ["Aligned by the mean electrostatic potential, HSE06's valence-band top lies 0.47 eV below r²SCAN's, and its conduction-band bottom 0.12 eV above r²SCAN's, whose gap is 1.63 eV with the supercell's settings. Unless it is said below, a deep level stays put while those edges move, so its depth changes by that edge's shift.", "The level (+1/0) is shallow: no deeper state of its electron was found by a search that began in PBEsol, and a hydrogen-like model with a calculated band mass of 0.39 free-electron masses binds it by roughly 0.066 eV. No negative state was found to be stable in the gap (though the crossing (+1/−1) lies only 0.30 eV inside the conduction band).", "At a charge of +1, it has 4 B at 1.65 Å, where C had 4 B at 1.65 Å.", "At a charge of −1 it or the atoms near it can rearrange, but the best such structure that was found misses being stable by 0.66 eV where it comes nearest: it has 3 B at 1.53 Å, where C had 4 B at 1.65 Å (of which 1 B is now 2.73 Å away), and lies 0.3 Å off the site, and one B atom has moved 0.8 Å away from the defect's site.", "These energies put the crystal 75 meV per atom above its competing phases of other formulas, so it is taken as level with them, which narrows the chemical potentials' range or fixes them.", "At a charge of −1 the extra electrons spread widely from each of the search's usual starting structures that settled in PBEsol, whose conduction band lies too low. So two distorted starting structures were relaxed again at a k-point where that band lies 0.48 eV higher. The lowest structure that kept those electrons localised was relaxed in r²SCAN at the usual k-point, and kept them there too.", "N₂ is taken as no richer than at 1000 K and 1 bar, and all else is at 0 K. No growth is in equilibrium with so unstable a crystal. Its own atoms' chemical potentials are on average 0.07 eV higher than those that are used, and one element's may be many times that, which would shift the formation energies, but not the levels."], "on_the_method": {"known_error": "Twenty donors' levels were 0.15 eV from measured ones on average, but the seven deeper than 0.1 eV were 0.4 off and the worst 1.4; formation energies were 0.5 eV off for Schottky and Frenkel pairs, nearly all in halides, and a like calculation of neutral oxygen vacancies was 0.8 eV off."}}, "run_times": {"this_property": ["Our DFT code, r²SCAN single point (8 atoms, 128 k-points): 4 s on 4 vCPUs (Intel Xeon).", "Our DFT code, HSE06 single point with band energies (8 atoms, 147 k-points, bands at 1 k-point): 2.6 min on 16 vCPUs (Intel Xeon).", "Our DFT code, r²SCAN single point with band energies (8 atoms, 245 k-points, bands at 4 k-points): 5 s on 4 vCPUs (Intel Xeon).", "Our DFT code, r²SCAN DFPT Γ-point phonons, permittivity and Born charges with their ground state (8 atoms, 200 k-points, 11×11×11 k-mesh for the density and further k-points of its own for the field's response): 18 s on 16 vCPUs (AMD EPYC).", "pydefect, finite-size charge corrections, 8 runs: 2 to 3 s each on 4 vCPUs (AMD EPYC), summing to 17 s.", "Its runs, timed or not, include those on the perfect crystal, and any on an element, but not those behind its hull of competing phases."]}}